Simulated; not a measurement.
{"title": "Selective deposition: binding and first reactions of CF₃COOH [trifluoroacetic acid] on bare TiN(100)", "notation": "A star marks what is bound to the surface.", "series": [{"series": "Selective deposition: CF₃COOH [trifluoroacetic acid] on each surface", "what_changes": "the surface"}, {"series": "Selective deposition: each inhibitor on bare TiN(100)", "what_changes": "the inhibitor"}], "method": {"slab": "The slab was cut from the bulk crystal, with 4 atomic layers. The lowest 2 are held at the bulk's places. For this record DFT relaxed all but the 52 held atoms of the slab's 104 (Ti₅₂N₅₂), in a periodic cell of 10.77 by 10.77 Å at 90° (1.16 nm²) that is 25 Å high.", "dft": "Plane-wave PAW DFT, with a cutoff of 570 eV (around which the plane waves fade out), a 3×3 mesh of k-points centred on Γ, Gaussian smearing of 0.2 eV and a dipole correction. Each gas is one molecule in a box, at the same cutoff. Structures were converged on r²SCAN+rVV10's own forces, to 0.03 eV/Å unless a doubt says otherwise, by our optimiser, in which a learned potential only chooses the next point. Each energy is then a single point with a search for lower electronic states, magnetic ones included. The values in optB88-vdW, rev-vdW-DF2 and RPBE are such single points on r²SCAN+rVV10's structures, and not those methods' own minima or saddles. RPBE has no dispersion term, so can put a state that dispersion binds, as it does a large adsorbed molecule, far too high.", "search_for_poses": "Poses of the whole molecule were proposed by the learned potential PET-MAD-S 1.6.0 and another learned potential, from 240 starts and by brief heating. DFT relaxed 6 of the lowest. The bound state is the lowest that stayed whole, of those and of the reactions' own starts, and a lower one may exist.", "search_for_reactions": "The sorts of reaction were chosen by rule, from the molecule's groups and the face's sites. Each was searched with the potential PET-MAD (PET-MAD-S 1.6, learned from r²SCAN without spin), with D3(BJ) added, from many docked starts at a few sites of each kind and from the lowest poses, by climbing from half-made bonds and by driving them. DFT followed the likeliest paths of the likeliest sorts, going by their tops and by how firmly their products are held. A product is its own path's, and a lower one may lie at another site. No barrier was searched for between the gas, the bound state and a path's own start. A lower path, or another reaction altogether, may exist.", "warnings": "The optimiser's points go through the program's interface for dynamics, which can warn of a trajectory's energy whenever the search jumps to an unrelated structure. A real change of electronic state at a given structure shows against its single point, and is then listed as a doubt.", "states": "All of these are r²SCAN+rVV10's, unless a key names another method. An atom's number is its place in the cell, and a bonded neighbour is any atom within about 1.3 times the sum of the covalent radii, which at a saddle can be a mere contact. Energies count from the surface before the step, with any arriving gas far away. An imaginary wavenumber is from DFT's curvature along a direction that the optimiser's model gave, so its size is a lower limit. Where a molecule has no bound empty level, its LUMO is a state of its box. A d band's centre is taken from 10 eV below the Fermi level to 5 eV above. The dipole is the whole cell's, and is positive where its positive end is on top. Positions are those of the molecule and the atoms that hold it, with the vacuum along +z."}, "known_errors": ["This method's transition states missed our check against measurements: r²SCAN+rVV10 put 18 of 19, mostly of small molecules on silicon and metals, lower against the gas than experiments do, and was off by 0.38 eV on average (76% of their mean size, or 3.7 decades in a rate at 250 °C), and rev-vdW-DF2 by 0.30 eV (59%). A second check judged r²SCAN+rVV10's mean errors by pass marks that we fixed beforehand. Its measurements are mostly of small molecules, and its desorptions mostly of weakly bound ones, near 200 K. The 55 free-energy barriers to desorption from metals were 22% off, mostly too high, which passes, but is no better than guessing one value for all (rev-vdW-DF2 was 30% off, mostly too low, and misses). Without Au and Ag r²SCAN+rVV10's error is 32%, which would miss. The 31 on bare oxides and graphite were 18% off, which passes (rev-vdW-DF2 was 29% off, and misses). The 20 prefactors of desorption were 1.5 decades off, mostly too high, which only just passes, but is no better than guessing one value for all. The 16 free-energy barriers to a first reaction on metals were 26% off, mostly too low, which misses (rev-vdW-DF2 was 26% off, mostly too low, and misses). The 14 free-energy barriers to a layer's decomposition on metals were 51% off, mostly too high, which misses, and is no better than guessing one value for all (rev-vdW-DF2 was 50% off, and misses). The worst was four times too high, in a perfect layer that left its fragments no free site, and 3 more layers gave no value. The 10 chances that a precursor reacts at a collision were 4.2 decades off, too high in 8, which misses, and is no better than guessing one value for all (rev-vdW-DF2 was 4.0 decades off, too high in 8, and misses). About half of those references are our estimates from the dose that saturates a face, whereas the calculation is for its best site. The 12 chances that H₂ or CH₄ reacts at a collision with a metal were 1.6 decades off, too high in 12, which passes (rev-vdW-DF2 was 1.0 decades off, too high in 10, and passes). The 43 full layers' densities were 27% off, which misses. On metals the outcome was right for 42 of 43 molecules that react on heating, and 18 of 27 that leave whole, which misses. Another 5 of its slowest cases hadn't ended. No rate was checked for a precursor of Mo, Ru or Hf, on a native oxide, or for any precursor on a layer.", "In r²SCAN+rVV10, 39 bound states moved by 0.02 eV on average (1% of the binding), and by 0.2 eV at most. The tops of 34 fastest reactions moved by 0.11 eV (11% of the barrier): four were lower by 0.1 to 0.5 eV, and three were higher, the worst by 0.8 and 1.2 eV. Once a slower reaction's top fell by 0.5 eV, which made it the fastest. Both searches share their potentials and their rules for sites, so they can miss the same path.", "Outside the rates, energies are electronic ones, extrapolated to no smearing, with no zero-point, thermal or entropy terms and no spin–orbit coupling. They hold for this slab and coverage, and the slab's size wasn't varied for this case.", "The face is one ideal slab, without steps, defects or impurities other than any that its description names, and it carries one such molecule in each cell.", "These are calculated steps on ideal slabs, and no forecast of whether or where a film grows, even where the methods agree. A rule that we built on such steps called 22 of 50 published cases of selective deposition rightly (44%), where always saying “no selectivity” gets 25."], "binding": {"value": {"quantity": "adsorption energy, which is negative where it binds. With its sign turned it's the barrier to desorption, if none lies in the way of adsorption", "eV": {"r²SCAN+rVV10": -1.7, "optB88-vdW": -1.49, "rev-vdW-DF2": -1.25, "RPBE": -0.27}, "agreement": "The slab's 3 methods with dispersion agree on the sign, and span 0.45 eV, or 26% of r²SCAN+rVV10's value. RPBE, without dispersion, has the same sign as r²SCAN+rVV10."}, "relaxed_poses_above_the_lowest_in_r²SCAN+rVV10_eV": "0.00 (it reacted), 0.00 (it reacted), 0.25 (it reacted), 0.43 (it reacted), 0.43, 0.45. These are the relaxations' own energies, before any search for a lower magnetic state.", "held_by": "1 bond between its O and the face's Ti and 1 bond between its C and the face's Ti", "shortest_distances_Å": {"its O to the face's Ti": 1.88, "its C to the face's Ti": 2.25}, "its_most_stretched_bond": "C–O, by 18%", "states": {"the surface alone": {"bonded_neighbours_Å": {"Ti79": "N66 2.00, N104 2.12, N101 2.12, N92 2.12, N102 2.12", "Ti83": "N70 2.00, N92 2.12, N96 2.12, N104 2.12, N95 2.12"}, "bader_charges_e": {"Ti79": 1.84, "Ti83": 1.84}, "work_function_eV": 2.79, "d_band_centres_from_the_fermi_level_eV": {"Ti79": 0.6, "Ti83": 0.6}, "dipole_e_Å": -0.14}, "the free molecule": {"bonded_neighbours_Å": {"C106": "O107 1.19, O105 1.34, C108 1.54", "O107": "C106 1.19", "F109": "C108 1.34"}, "bader_charges_e": {"C106": 1.75, "O107": -1.18, "F109": -0.66}, "homo_lumo_gap_eV": {"r²SCAN+rVV10": 5.75}}, "the bound molecule": {"bonded_neighbours_Å": {"Ti79": "N102 2.11, N101 2.11, N66 2.14, N92 2.14, N104 2.15, C106 2.25", "Ti83": "O107 1.88, N95 2.12, N96 2.13, N104 2.14, N92 2.15, N70 2.28", "C106": "O107 1.41, O105 1.42, C108 1.52, Ti79 2.25", "O107": "C106 1.41, Ti83 1.88", "F109": "C108 1.35"}, "bader_charges_e": {"Ti79": 1.91, "Ti83": 2.04, "C106": 0.79, "O107": -1.13, "F109": -0.67, "sum over the atoms from the gas": -1.21}, "work_function_eV": 3.74, "dipole_e_Å": -0.77}}, "vibrations": {"method": "r²SCAN+rVV10, harmonic, with imaginary wavenumbers written as negative", "moving_atoms": "C2HF3O2", "zero_point_energy_less_the_reactants_eV": -0.04, "wavenumbers_per_cm": [3658, 1305, 1225, 1119, 1039, 986, 954, 838, 720, 659, 572, 531, 477, 410, 393, 338, 254, 247, 196, 139, 138, 71, 60, 33]}, "positions_Å": "N66 9.12 8.28 10.24; N70 11.60 6.63 10.28; Ti79 9.12 8.29 12.38; Ti83 11.58 6.64 12.56; N92 11.21 8.73 12.25; N95 12.00 4.56 12.39; N96 13.66 7.05 12.39; N101 7.05 7.87 12.39; N102 8.70 10.35 12.38; N104 9.51 6.18 12.24; O105 10.32 9.06 15.04; C106 9.92 7.83 14.44; O107 11.02 6.97 14.32; C108 8.90 7.18 15.37; F109 9.40 6.82 16.57; F110 7.86 8.00 15.61; F111 8.36 6.03 14.84; H112 10.85 8.84 15.82"}, "reactions": [{"sort": "scission of its O–H bond at the face's N", "equation": "CF₃COOH → O₂CCF₃* + H*, with the H going to the face's N", "reacting_bonds": {"where_the_path's_search_began": "with the molecule's H brought to an N atom bonded to five Ti, and its O to a Ti atom bonded to five N", "bonds_to_form": ["H112–N104"], "bonds_to_break": ["O105–H112"], "pairs_that_the_search_drew_together": ["O107–Ti83"]}, "outcome": "No barrier was found along this path. DFT followed it downhill to the reacted state. It starts 0.25 eV below the reactants apart, with the gas's nearest atom 3.3 Å from one of the surface's.", "doubts": ["Some of these results are doubtful; see the notes after them."], "values": [{"quantity": "reaction energy with all the products on the surface, from the reactants apart", "eV": {"r²SCAN+rVV10": -2.09, "optB88-vdW": -1.92, "rev-vdW-DF2": -1.78, "RPBE": -0.94}, "agreement": "The slab's 3 methods with dispersion agree on the sign, and span 0.31 eV, or 15% of r²SCAN+rVV10's value. RPBE, without dispersion, has the same sign as r²SCAN+rVV10."}], "states": [{"state": "the path's start", "is": "no minimum, but the point from which DFT's free relaxation began, as the potential's search placed it", "energy_eV": -0.25, "lengths_Å": {"H112–N104": 3.27, "O105–H112": 0.97, "O107–Ti83": 3.68}}, {"state": "the path's end", "is": "a minimum", "energy_eV": -2.09, "lengths_Å": {"H112–N104": 1.02, "O105–H112": 2.26, "O107–Ti83": 2.16}, "bonded_neighbours_Å": {"Ti83": "N96 2.02, N70 2.09, N95 2.12, N92 2.15, N104 2.25, O107 2.16", "N104": "H112 1.02, Ti91 2.20, Ti79 2.20, Ti57 2.24, Ti83 2.25, Ti82 2.26", "O105": "C106 1.25, Ti82 2.16", "O107": "C106 1.25, Ti83 2.16", "H112": "N104 1.02"}, "bader_charges_e": {"Ti83": 1.93, "N104": -1.67, "O105": -1.26, "O107": -1.26, "H112": 0.37, "sum over the atoms from the gas": -0.46}, "work_function_eV": 3.59, "dipole_e_Å": -0.67, "other_bonds_since_the_reactants": "Ti82–O105 formed"}], "positions_Å": {"the path's end": "Ti57 -1.24 6.21 10.21; N70 0.82 6.62 10.27; Ti79 -1.67 8.40 12.22; Ti82 -0.80 4.04 12.35; Ti83 0.93 6.63 12.35; Ti91 -3.43 5.79 12.22; N92 0.41 8.71 12.38; N95 1.27 4.53 12.30; N96 2.91 7.04 12.40; N104 -1.29 6.24 12.45; O105 -0.52 4.37 14.46; C106 0.20 5.25 14.99; O107 0.73 6.25 14.46; C108 0.41 5.12 16.52; F109 -0.51 5.86 17.16; F110 0.28 3.85 16.93; F111 1.62 5.55 16.88; H112 -1.29 6.24 13.47"}, "notes_on_the_results": {"doubts": ["The program warned of the electronic state or energy of the path's start (density in vacuum)."]}}], "other_sorts_that_were_searched": [{"sort": "scission of its O–H bond on the face's metal atoms", "equation": "CF₃COOH → O₂CCF₃* + H*, on the face's metal atoms", "outcome": "The potential ranked it behind those above, so DFT didn't follow it."}], "rates": {"about": "Rates are by transition-state theory, from each named method's energies on r²SCAN+rVV10's structures, with a value for each temperature. The spread is the range of the methods' logarithms. rev-vdW-DF2 and optB88-vdW are close kin, so their agreement shows little. Gases are ideal, with their translation, rigid rotation, symmetry number and spin. Calculated vibrations are r²SCAN+rVV10's harmonic ones, of the whole molecule and of the surface's light atoms that it engages. A small imaginary one counts as real, and any under 50 cm⁻¹ is raised to that. Every site is taken to cover 0.2 nm², to match the calculated one, to ignore its neighbours and to trap each molecule that strikes it while it's empty. Desorption follows from that by detailed balance. “At once” marks a constant over kT/h, about 10¹³ s⁻¹, where this theory fails and no spread is given. A reaction's rate is how fast an unreacted site is converted for good, if that were its only reaction. A product can fall back until its by-product leaves, or until a further step uses it up, which is assumed to take a second. Only the time that a site spends unreacted is counted, so a rate can exceed that step's. A reaction with no barrier, whose product lies below the bound molecule, is taken straight from the gas, with no wait as that molecule, so its rate is an upper limit. The rate includes the wait for a molecule, so it can't exceed the collisions, and methods that all reach that limit may still differ on the barrier. Tunnelling, other conformers and a weakly bound molecule's free gliding are left out, so the spread isn't the whole error. These are single steps on an ideal face, and not rates of growth.", "celsius": [150, 250, 350, 450], "gas_pressure_Pa": 10, "log10_collisions_with_a_site_per_second": [4.4, 4.3, 4.3, 4.3], "the_whole_molecule": {"vibrations": "calculated", "entropy_of_adsorption_J_per_mol_K_at_250_C_and_1_bar": -195, "desorption": {"log10_prefactor_per_second_at_250_C": 18.3, "arrhenius_activation_energy_eV_at_250_C": {"r²SCAN+rVV10": 1.66, "rev-vdW-DF2": 1.21, "optB88-vdW": 1.45}, "log10_rate_constant_per_second": {"r²SCAN+rVV10": [-1.4, 2.4, 4.9, 6.7], "rev-vdW-DF2": [3.8, 6.6, 8.5, 9.8], "optB88-vdW": [1.0, 4.3, 6.6, 8.1], "spread": [5.2, 4.2, 3.6, 3.1]}}, "log10_share_of_sites_taken_if_it_did_not_react": {"r²SCAN+rVV10": [0.0, 0.0, -0.7, -2.4], "rev-vdW-DF2": [-0.1, -2.3, -4.2, -5.5], "optB88-vdW": [0.0, -0.3, -2.3, -3.9], "spread": [0.1, 2.3, 3.5, 3.1]}}, "reactions": [{"equation": "CF₃COOH → O₂CCF₃* + H*, with the H going to the face's N", "note": "No barrier was found on the path to its product. By r²SCAN+rVV10 at 350 °C its product mostly falls back, so its rate rests on the assumed further step, and would be higher if that is quicker.", "vibrations": "calculated"}]}, "run_times": ["placing of the adsorbate's starts, by geometry alone: 3 s on 4 vCPUs (AMD EPYC).", "relaxations with a learned potential, and not DFT, 2 runs (112 atoms): 2 to 55 s each on one shared H100.", "anneals by molecular dynamics, and relaxations with a learned potential, and not DFT, 2 runs (112 atoms): 33 to 34 s each on one shared H100.", "search for poses with the learned potential PET-MAD-S 1.6.0 and D3 (112 atoms): 607 s on 16 vCPUs (Intel Xeon).", "r²SCAN+rVV10 relaxation, with the learned potential PET-MAD choosing the steps, 8 runs (104 to 112 atoms): 157 to 1,983 s each on 16 vCPUs (AMD EPYC, Intel Xeon).", "r²SCAN+rVV10 single point, with a search for lower electronic states, 5 runs (104 to 112 atoms): 654 to 1,743 s each on 16 vCPUs (AMD EPYC, Intel Xeon).", "r²SCAN+rVV10 relaxation of a molecule in the DFT code, with the learned potential PET-MAD choosing the steps (8 atoms): 21 s on 8 vCPUs (AMD EPYC).", "r²SCAN+rVV10 single point of a molecule in the DFT code, with a search for lower electronic states (8 atoms): 18 s on 8 vCPUs (AMD EPYC).", "search for the step's paths with the learned potential PET-MAD and D3(BJ), 2 runs (112 atoms): 2,026 to 2,669 s each on 16 vCPUs (Intel Xeon).", "r²SCAN+rVV10 search for saddles and their ends in the DFT code, with the learned potential PET-MAD choosing the steps (112 atoms): 4,927 s on 32 vCPUs (Intel Xeon).", "rev-vdW-DF2 single point of a molecule in the DFT code, with a search for lower electronic states (8 atoms): 17 s on 8 vCPUs (AMD EPYC).", "optB88-vdW single point of a molecule in the DFT code, with a search for lower electronic states (8 atoms): 18 s on 8 vCPUs (AMD EPYC).", "RPBE single point of a molecule in the DFT code, with a search for lower electronic states (8 atoms): 10 s on 8 vCPUs (AMD EPYC).", "rev-vdW-DF2 single point, with a search for lower electronic states, 3 runs (104 to 112 atoms): 333 to 1,461 s each on 16 vCPUs (AMD EPYC, Intel Xeon).", "optB88-vdW single point, with a search for lower electronic states, 3 runs (104 to 112 atoms): 364 to 1,076 s each on 16 vCPUs (AMD EPYC, Intel Xeon).", "RPBE single point, with a search for lower electronic states, 3 runs (104 to 112 atoms): 372 to 487 s each on 16 vCPUs (AMD EPYC).", "r²SCAN+rVV10 force constants by finite differences in the DFT code, 5 runs (104 to 112 atoms): 345 to 6,703 s each on 16 vCPUs (AMD EPYC, Intel Xeon).", "r²SCAN+rVV10 force constants by finite differences in the DFT code (8 atoms): 187 s on 8 vCPUs (AMD EPYC)."]}